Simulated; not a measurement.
{"film": "amorphous InGaZnO₄ of low density (4.75 g/cm³)", "defect": "two H in an oxygen vacancy", "method": "Plane-wave PAW DFT in VASP 6.6.1, with the potentials In_d, Ga_d_GW, Zn, O and H, at 450 eV, in a periodic amorphous cell of about 72 metal atoms, made self-consistent at the one k-point (¼, ¼, ¼). Each run begins with a rough one in PBEsol, which in a charged cell gives a BRMIX warning, as it starts from neutral atoms. Every run is a single point at a structure that r²SCAN relaxed in our DFT code, in a cell that a learned potential had quenched. A defect's structure is a minimum from a search about one site. It needn't be the lowest there, nor its charge the stable one. The cell has one defect for about 100 O, and a uniform background cancels any charge. Its O are matched to the perfect film's by the least movement, which also names any vacant site, and a distance from the defect is from the nearest of that site and its H. r²SCAN and LAK are meta-GGAs, and HSE06 is a screened hybrid. A quadrupole coupling, as NMR sees it, is C_Q = eQV_zz/h, where V_zz is the largest principal value in size of the electric field gradient at the nucleus, with the atoms at rest and no spin. η is that tensor's asymmetry, from 0 to 1, and near 1 the sign of C_Q means little. Q is 2.85783 for ²H, −25.58 for ¹⁷O, 772 for ¹¹⁵In, 107 for ⁷¹Ga and 122 for ⁶⁷Zn, in mb (Pyykkö, Mol. Phys. 116, 1328, 2018), the last good to 8%. The cores are frozen, so their polarisation is left out. The atoms described are any H, any hydroxyl's O, the nearest metal to any H on metal and, where electrons are trapped, the nearby metal or pair of metals whose spheres gain most s electrons in r²SCAN. Beside an H, those must also match the metals that hold the electrons in our DFT code. If that leaves no O or no metal, the most changed one is added, which is that within 4 Å whose 1s level the defect moves most, up or down. In, Ga and Zn count as bonded to O within 2.65, 2.35 and 2.5 Å, and to H within 2.45, 2.2 and 2.25, and H to O within 1.3.", "film's_making": "The film is modelled by 8 cubic, periodic and stoichiometric cells of 168 atoms, with no surface and no hydrogen of their own. A learned potential cooled each from a melt, at 10 K/ps from 1,900 to 700 K, in a swollen box that it then released, which left it less dense, with wider voids. r²SCAN relaxed the cells to zero pressure, though a cube keeps a shear stress of about 1 GPa, and aged them: it put a vacancy (neutral, and +2) or a proton at each O, or a hydride beside each metal atom, relaxed, undid that and relaxed again, and kept any form that was over 0.04 eV lower with no O–O or metal–metal bond. A wider search can still find lower ones. A sputtered or ALD film isn't made so, and its structure may differ.", "known_errors": "Against PySCF's r²SCAN with all electrons in 11 small molecules, the gradients at In, Ga and Zn were on average 10 to 12% too small with the usual potentials, and 2 to 4% with semicore ones, which free the next s and p shells. With either they were about 4% too small at O, and 3% too large at H. In four cells of amorphous InGaZnO₄, semicore potentials raised In's by 10%, Ga's by 9% and Zn's by 4%. No value here is corrected for that. In five defects' cells with the usual potentials, a cutoff of 600 eV or four k-points moved an element's in r²SCAN by under 1% on average. No larger cell was tried, and no second code has repeated a film.", "lab_check": "Against seven measured couplings of Zn, Ga and O in crystalline oxides and hydroxides, r²SCAN's median miss was 20%, which misses our bar of 15%, LAK's 20% and HSE06's 18%. r²SCAN's were 20 to 26% too small at three Ga, 43% at the one Zn, and up to 17% too large at three O. With semicore potentials, which we tried afterwards, its median miss was 18%. We found none at In or H, or in a film.", "series": "Quadrupole couplings: pairs of H in oxygen vacancies in amorphous InGaZnO₄ of low density (4.75 g/cm³)", "cell": {"name": "cell 3, site 119, from a later search", "atoms_with_no_defect": "In24 Ga24 Zn24 O96", "side_Å": 13.65, "film's_density_g/cm³": 4.75}, "charge": "0", "hydrogen_is": "two H on metals", "metals_about_the_vacant_site_in_the_perfect_film": "InZn3", "atoms_within_4_Å_of_the_defect_or_described_below,_by_their_numbers_in_this_cell,_xyz_in_Å": "the vacant site: 2.35 1.60 3.35; H 167: 0.00 0.00 0.00; H 168: 1.96 1.49 3.24; Ga 46: -1.01 -1.26 0.19; Zn 69: 2.19 2.60 1.81; Zn 55: 1.03 2.66 4.35; Zn 54: 1.72 0.69 -0.45; In 8: 2.89 -0.24 3.16; O 90: 4.03 2.97 2.14; O 83: 2.11 -0.91 -1.33; O 163: 2.23 2.65 5.80; O 85: 0.95 3.92 2.60; O 129: 3.10 0.40 1.01; O 144: 0.70 -0.87 3.90; O 74: -2.72 -0.60 -0.08; O 155: -0.62 -2.50 -1.09; O 112: -0.85 -1.85 1.92; Zn 58: 0.51 -1.46 -2.40; O 118: 3.19 -0.34 5.28; O 76: 1.51 2.46 0.01; O 75: -0.81 2.29 3.97; Zn 59: 5.13 3.07 3.72; Zn 70: 3.71 1.38 6.21; O 78: 5.01 -0.08 2.86; O 149: -2.15 2.12 1.08; Ga 43: -3.10 0.57 1.25; Zn 71: 3.00 -1.57 0.37; In 17: 5.04 1.24 1.20; Zn 63: 1.27 -0.86 5.75; O 138: 5.37 2.23 5.35; Ga 42: 0.72 -2.39 2.70; O 117: -0.71 -0.72 -3.62; O 115: 2.44 -2.09 2.13; In 11: -1.13 3.53 2.32", "about_this_form": ["The film doesn't go back once this defect is undone, so its changes include a lasting rearrangement."], "nuclei": [{"nucleus": "²H of atom 167", "is": "an H on metal", "neighbours_(and_how_many_O_each_metal_has)": "Ga at 1.62 Å (3 O), Zn at 1.90 Å (3 O); nearest O at 2.66 and 2.79 Å", "C_Q_MHz": {"r²SCAN": 0.078, "LAK": 0.081, "HSE06": 0.08}, "η": {"r²SCAN": 0.06, "LAK": 0.06, "HSE06": 0.05}}, {"nucleus": "²H of atom 168", "is": "an H on metal", "neighbours_(and_how_many_O_each_metal_has)": "Zn at 1.82 Å (3 O), Zn at 1.87 Å (3 O), In at 1.97 Å (5 O); nearest O at 2.70 and 2.73 Å", "C_Q_MHz": {"r²SCAN": -0.04, "LAK": -0.042, "HSE06": -0.042}, "η": {"r²SCAN": 0.8, "LAK": 0.81, "HSE06": 0.78}}, {"nucleus": "¹⁷O of atom 117", "is": "the most changed O within 4 Å", "neighbours_(and_how_many_O_each_metal_has)": "Ga at 1.83 Å (4 O), Zn at 1.88 Å (4 O), In at 2.26 Å (5 O)", "from_the_defect_Å": 3.76, "in_the_perfect_film": "Ga at 1.87 Å (4 O), Zn at 1.89 Å (4 O), In at 2.14 Å (5 O)", "moved_from_there_Å": 1.03, "in_the_perfect_film_in_r²SCAN": {"C_Q_MHz": 4.91, "η": 0.53}, "C_Q_MHz": {"r²SCAN": 4.55, "LAK": 4.2, "HSE06": 4.77}, "η": {"r²SCAN": 0.49, "LAK": 0.52, "HSE06": 0.48}}, {"nucleus": "⁷¹Ga of atom 46", "is": "the nearest metal to an H on metal", "neighbours": "O at 1.83, 1.83 and 1.85 Å; H at 1.62 Å; nearest metal Ga at 2.97 Å", "from_the_defect_Å": 1.62, "in_the_perfect_film": "O at 1.82, 1.83, 1.83 and 1.84 Å; nearest metal Zn at 2.73 Å", "moved_from_there_Å": 0.09, "in_the_perfect_film_in_r²SCAN": {"C_Q_MHz": -9.5, "η": 0.7}, "C_Q_MHz": {"r²SCAN": 5.2, "LAK": -5.2, "HSE06": -5.4}, "η": {"r²SCAN": 0.99, "LAK": 0.94, "HSE06": 0.86}}, {"nucleus": "⁶⁷Zn of atom 69", "is": "the nearest metal to an H on metal", "neighbours": "O at 1.90, 1.93 and 1.97 Å; H at 1.82 Å; nearest metal Zn at 2.80 Å", "from_the_defect_Å": 1.82, "in_the_perfect_film": "O at 1.90, 1.93, 1.96 and 2.00 Å; nearest metal Zn at 2.89 Å", "moved_from_there_Å": 0.19, "in_the_perfect_film_in_r²SCAN": {"C_Q_MHz": 26.7, "η": 0.34}, "C_Q_MHz": {"r²SCAN": 24.5, "LAK": 24.6, "HSE06": 24.6}, "η": {"r²SCAN": 0.6, "LAK": 0.6, "HSE06": 0.62}}], "other_atoms_within_4_Å": {"columns": "the atom (and its neighbours), its distance from the defect in Å, C_Q in MHz in the perfect film in r²SCAN, the same here in r²SCAN, LAK and HSE06, and η here in r²SCAN", "rows": ["Zn 55 (3 O and 1 H, was 4 O) 1.87 34.8 -33.9 -34.0 -35.6 0.62", "Zn 54 (3 O and 1 H, was 4 O) 1.90 38.2 -41.2 -41.0 -43.8 0.61", "In 8 (5 O and 1 H, was 6 O) 1.93 -201 -115 -113 -123 0.41", "O 90 (In2Zn2) 2.48 1.42 -2.23 -2.16 -2.20 0.30", "O 83 (InZn3, was GaZn2) 2.66 -3.74 2.59 2.30 2.73 0.56", "O 163 (GaZn2) 2.67 5.29 5.35 4.92 5.55 0.42", "O 85 (In2Zn2) 2.70 2.28 2.59 2.40 2.80 0.46", "O 129 (In2Zn2) 2.73 -2.92 -1.99 -1.96 -2.05 0.74", "O 144 (In2GaZn) 2.75 3.44 3.42 3.17 3.61 0.28", "O 74 (Ga2Zn) 2.79 5.75 5.77 5.28 6.01 0.12", "O 155 (Ga2Zn) 2.80 -4.09 4.77 4.38 4.97 0.97", "O 112 (InGa2) 2.80 5.00 4.92 4.50 5.12 0.60", "Zn 58 (4 O) 2.86 27.1 -22.2 -22.3 -23.1 0.93", "O 118 (In2Zn2) 2.86 2.29 2.06 1.97 2.16 0.81", "O 76 (GaZn2) 2.88 4.75 5.11 4.67 5.31 0.45", "O 75 (InGaZn) 2.98 4.37 4.21 3.89 4.41 0.56", "Zn 59 (3 O, was 4 O) 3.16 -42.5 45.9 46.6 46.9 0.68", "Zn 70 (4 O) 3.17 11.4 -7.6 -7.8 -7.8 0.80", "O 78 (In2Ga, was In2GaZn) 3.18 3.99 4.91 4.56 5.19 0.30", "O 149 (InGa2) 3.21 5.93 5.71 5.27 5.93 0.35", "Ga 43 (4 O) 3.39 15.3 15.1 15.2 15.5 0.65", "Zn 71 (4 O) 3.41 19.9 27.0 27.5 27.5 0.72", "In 17 (5 O) 3.46 290 239 235 254 0.74", "Zn 63 (4 O) 3.51 21.9 -24.7 -24.8 -26.0 0.94", "O 138 (Zn4) 3.68 2.38 -2.57 -2.44 -2.61 0.36", "Ga 42 (4 O) 3.68 26.4 25.9 26.0 27.1 0.19", "O 115 (InGaZn) 3.77 4.24 3.80 3.56 3.94 0.37", "In 11 (5 O) 3.82 -49 68 68 74 0.94"]}, "run_times": ["r²SCAN ground state, with core levels and field gradients, in VASP, 2 runs (168 to 169 atoms): 928 to 1,193 s each on 16 vCPUs (AMD EPYC, Intel Xeon).", "LAK ground state, with core levels and field gradients, in VASP (169 atoms): 760 s on 16 vCPUs (Intel Xeon).", "HSE06 ground state, with core levels and field gradients, in VASP (169 atoms): 2,807 s on 16 vCPUs (AMD EPYC)."]}